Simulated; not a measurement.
{"formula": "Ti2Ta4W", "space_group": "P-1", "property": "plasma frequency and Fermi velocity", "method": {"name": "r²SCAN", "program": "The DFT code and BoltzTraP2 26.3.1", "known_error": "In our tests on 28 metals, its plasma frequencies missed the measured ones by 13% in the median and were mostly too high, most of all in the magnets Fe and FeSn, at 1.7 and 2.6 times the measured."}, "notes": ["BoltzTraP2 interpolated the bands from 7868 irreducible k-points. The sums over the Fermi surface are at 300 K, without spin–orbit coupling. The plasma frequency is Drude's, unscreened. All electrons are taken to have one mean free path λ, which isn't calculated. Correlations that make electrons heavier are left out."], "structure": {"cell": {"a": 2.839, "b": 7.073, "c": 7.111, "alpha": 118.28, "beta": 97.7, "gamma": 96.83}, "sites": [["Ti", "2i", 0.4929, 0.7257, 0.5836], ["Ta", "2i", 0.1284, 0.5741, 0.8542], ["Ta", "2i", 0.2599, 0.1386, 0.7168], ["W", "1a", 0, 0, 0]], "relaxed_in": "r²SCAN", "starting_structure": "a calculated one from the Alexandria database"}, "values": {"plasma_frequency_eV": 4.47, "rms_fermi_velocity_1e5_m_per_s": 3.51, "resistivity_times_mean_free_path_1e-16_ohm_m2": 9.38, "lowest_plasma_frequency_eV": 4.23, "highest_plasma_frequency_eV": 4.67, "resistivity_times_mean_free_path_along_best_axis_1e-16_ohm_m2": 8.46, "resistivity_times_mean_free_path_along_worst_axis_1e-16_ohm_m2": 10.5}, "ground_state": {"method": "r²SCAN", "program": "dft", "energy_above_hull_meV_per_atom": 56, "magnetic_order": "none"}, "notes_on_the_results": {"notes": ["The plasma frequency is 4.67 eV at 24° from a, 4.49 at 14° from [1−11] and 4.23 at 12° from [111], with a root mean square of 4.47. On their own k-mesh, these sums have 1.08 states per eV and atom at the Fermi level.", "The resistivity times λ is 8.46 × 10⁻¹⁶ Ω m² at 11° from a, 9.39 at 6° from [1−11] and 10.5 at 10° from [111], with a harmonic mean of 9.38."]}, "run_times": {"this_property": ["r²SCAN single point with band energies, 12 runs (7 atoms, 420 k-points): from 12 s (bands at 338 k-points) to 26 s (bands at 1,353 k-points) on 16 vCPUs (AMD EPYC), summing to 3.8 min.", "BoltzTraP2, band interpolation and Boltzmann transport, 3 runs (7 atoms, 9 bands): from 5 s (338 irreducible k-points) to 28 s (2,705 irreducible k-points) on 4 vCPUs (Intel Xeon), summing to 39 s.", "BoltzTraP2, band interpolation and Boltzmann transport (7 atoms, 9 bands, 7,868 irreducible k-points): 2.1 min on 32 vCPUs (AMD EPYC).", "Together these used 2.2 vCPU-hours."]}}